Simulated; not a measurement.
{"material": "amorphous CaSiO₃ on 4H-SiC", "family": "amorphous insulators on GaN and silicon carbide", "design": {"channel": "4H-SiC", "host": "Si", "guest": "Ca", "share": 0.5, "nitrogen": 0}, "what": "one cell of amorphous CaSiO₃", "formula": "Ca23O69Si23", "method": "Quenched from the melt with the learned potential PET-MAD, which also gave the vibrations, and relaxed with its cell in r²SCAN (our DFT code). The gap with vibrations is from one snapshot, so its difference from the gap at rest is noisy. A gap is at Γ. It passes over one filled level for every 20 anions, and up to as many empty ones that are spread over fewer than ten atoms. The optical permittivity is from r²SCAN in VASP.", "check_against_measurements": {"summary": "Barriers for holes were compared with 18 photoemission values from three groups, mostly of simple oxides on GaN. A change of insulator within one group's values was 0.63 eV off, against 1.03 eV for predicting no change, but among the metal oxides alone it was hardly better than predicting no change. Barriers for electrons failed the same check (1.6 eV off, no better than no change), and oxynitrides, the interface's own dipole and the other properties are unchecked.", "properties": {"barrier for holes": {"bar": "missed, with an error in a change of 0.63 eV, where 0.5 was allowed and predicting no change gives 1.03", "least_change_taken_as_resolved": "0.65 eV"}}, "failed": {"barrier for electrons": "an error in a change of 1.63 eV, against a bar of 0.50 and 1.60 for predicting no change"}}, "known_limit": "Against 12 measured cases on GaN and SiC, ten of this method's conduction edges were within about 0.8 eV, as often high as low. MgO's was about 3 eV too low, and that of an oxide of Al and Ti 1.5 eV too high. So a change in the barrier for electrons between insulators was no better than predicting none.", "caveats": ["By our own rule, a cell is partly crystallised if its cations' strongest Bragg peak is over half a perfect crystal's. Glassy ones have 0.15 to 0.4 of it, and some lie between.", "The hybrid's gaps of these glasses can miss those of real films by about 2 eV either way. Silica's is 9.9 eV against a measured 8.9 (Afanas'ev and Stesmans, 2000), and MgO's barriers on GaN are 2.3 eV for holes and 0.1 for electrons, against a measured 1.2 and 2.8 (Supardan and colleagues, 2019)."], "quench_ps": 13.8, "partly_crystallised": false, "density_g_cm3": 2.66, "optical_permittivity_zz": 2.567, "gap_ev": {"r2scan": 4.726, "hse06": 5.774, "dielectric_dependent_pbe0": 7.862, "dielectric_dependent_pbe0_with_vibrations": 7.771}, "cations": {"Ca": {"anions_around": 5.913, "median_bond_angstrom": 2.378}, "Si": {"anions_around": 4.0, "median_bond_angstrom": 1.626}}, "largest_force_left_ev_angstrom": 0.043, "structure_from_learned_potential": {"lattice_angstrom": [[11.855, 0.0, 0.0], [0.0, 11.855, 0.0], [0.0, 0.0, 11.855]], "sites_fractional": [["Si", 0.7815, 0.5092, 0.4676], ["Ca", 0.3051, 0.0161, 0.7558], ["Ca", 0.336, 0.5419, 0.9905], ["Ca", 0.2494, 0.0104, 0.4687], ["Si", 0.4146, 0.1458, 0.0251], ["O", 0.1257, 0.6569, 0.4233], ["O", 0.8429, 0.3854, 0.4979], ["O", 0.3148, 0.0888, 0.2902], ["Si", 0.5894, 0.6894, 0.0377], ["Si", 0.3361, 0.0279, 0.1745], ["O", 0.375, 0.203, 0.7195], ["O", 0.2977, 0.8363, 0.3912], ["Ca", 0.645, 0.4282, 0.7143], ["O", 0.7536, 0.2468, 0.6407], ["O", 0.0369, 0.9052, 0.0771], ["O", 0.5686, 0.2848, 0.8224], ["O", 0.2148, 0.7033, 0.2212], ["O", 0.327, 0.3412, 0.3627], ["O", 0.7086, 0.4932, 0.3527], ["Ca", 0.5053, 0.7282, 0.7692], ["O", 0.5961, 0.7544, 0.1617], ["Si", 0.2112, 0.7448, 0.8262], ["Ca", 0.9562, 0.7441, 0.3625], ["Ca", 0.0776, 0.0808, 0.9971], ["O", 0.8015, 0.7067, 0.2459], ["O", 0.5845, 0.0294, 0.4943], ["Si", 0.1519, 0.5162, 0.7128], ["O", 0.8981, 0.6258, 0.8674], ["O", 0.7708, 0.4665, 0.9576], ["Ca", 0.0251, 0.7225, 0.9945], ["O", 0.755, 0.9943, 0.1065], ["Si", 0.8644, 0.3237, 0.6238], ["Ca", 0.2055, 0.2505, 0.2473], ["O", 0.6601, 0.378, 0.177], ["O", 0.56, 0.0836, 0.7124], ["O", 0.865, 0.4134, 0.7249], ["O", 0.0879, 0.8193, 0.8193], ["Si", 0.0592, 0.1892, 0.5024], ["O", 0.1269, 0.0358, 0.821], ["Si", 0.4909, 0.184, 0.7829], ["O", 0.2081, 0.6847, 0.9467], ["Ca", 0.0264, 0.4571, 0.4421], ["O", 0.5276, 0.57, 0.0366], ["Ca", 0.9314, 0.2303, 0.2202], ["Si", 0.9292, 0.97, 0.5546], ["O", 0.9551, 0.9655, 0.6934], ["O", 0.5414, 0.782, 0.95], ["O", 0.4093, 0.6459, 0.6107], ["O", 0.6996, 0.5459, 0.5676], ["Si", 0.0358, 0.9599, 0.2008], ["Ca", 0.7059, 0.1685, 0.4681], ["O", 0.4203, 0.5428, 0.8067], ["O", 0.268, 0.466, 0.6495], ["O", 0.0754, 0.3351, 0.1225], ["O", 0.9034, 0.1546, 0.0297], ["O", 0.0443, 0.2586, 0.3856], ["Ca", 0.6014, 0.3726, 0.9964], ["Si", 0.3944, 0.5233, 0.6752], ["O", 0.1879, 0.653, 0.7228], ["O", 0.2841, 0.1053, 0.0631], ["O", 0.467, 0.0456, 0.1175], ["O", 0.4494, 0.1011, 0.8998], ["O", 0.3008, 0.8977, 0.1688], ["O", 0.0192, 0.0544, 0.4898], ["O", 0.5014, 0.4762, 0.3087], ["Si", 0.6173, 0.4024, 0.3021], ["O", 0.771, 0.1184, 0.2871], ["O", 0.0739, 0.09, 0.1961], ["Ca", 0.8848, 0.6028, 0.6722], ["Si", 0.2385, 0.8293, 0.2718], ["Ca", 0.793, 0.5334, 0.1559], ["O", 0.0507, 0.5128, 0.6235], ["O", 0.9214, 0.4252, 0.2499], ["O", 0.7546, 0.0283, 0.9002], ["O", 0.1121, 0.8858, 0.2906], ["O", 0.4785, 0.4381, 0.6074], ["O", 0.5844, 0.8739, 0.6538], ["Ca", 0.5953, 0.1858, 0.2034], ["Si", 0.7864, 0.9921, 0.24], ["Ca", 0.3399, 0.3023, 0.5563], ["Si", 0.6807, 0.7624, 0.2707], ["O", 0.6015, 0.2873, 0.3691], ["O", 0.7272, 0.6726, 0.0096], ["O", 0.3191, 0.8189, 0.7922], ["Si", 0.7679, 0.5932, 0.9015], ["O", 0.1213, 0.5043, 0.2686], ["O", 0.1313, 0.4629, 0.8337], ["O", 0.6243, 0.7276, 0.3884], ["O", 0.9941, 0.5468, 0.08], ["O", 0.9787, 0.249, 0.6006], ["O", 0.6773, 0.1854, 0.036], ["O", 0.8067, 0.0276, 0.5495], ["Ca", 0.2538, 0.7508, 0.5615], ["Ca", 0.5267, 0.5905, 0.4698], ["Ca", 0.7605, 0.0771, 0.7263], ["Si", 0.1966, 0.6085, 0.3197], ["O", 0.8864, 0.5934, 0.459], ["O", 0.1642, 0.9171, 0.6321], ["O", 0.6862, 0.605, 0.7941], ["O", 0.7011, 0.9018, 0.2967], ["O", 0.3236, 0.4489, 0.1624], ["O", 0.9114, 0.844, 0.5095], ["O", 0.1903, 0.1832, 0.5346], ["Ca", 0.963, 0.4351, 0.9064], ["Ca", 0.6999, 0.8691, 0.4975], ["O", 0.3899, 0.9817, 0.5943], ["O", 0.3185, 0.562, 0.3605], ["Ca", 0.5969, 0.9515, 0.9874], ["Si", 0.3657, 0.4486, 0.289], ["Si", 0.7807, 0.1017, 0.0117], ["Si", 0.0313, 0.4538, 0.1725], ["Si", 0.0826, 0.9357, 0.7403], ["Si", 0.5239, 0.9889, 0.6081], ["O", 0.4533, 0.2641, 0.0661], ["O", 0.9124, 0.9439, 0.2629]]}, "structure_after_r2scan": {"lattice_angstrom": [[11.943, -0.163, -0.202], [-0.163, 11.777, 0.174], [-0.202, 0.174, 11.865]], "sites_fractional": [["Si", 0.7831, 0.5067, 0.4672], ["Ca", 0.3037, 0.0135, 0.7519], ["Ca", 0.3376, 0.53, 0.9914], ["Ca", 0.2421, 0.0139, 0.4645], ["Si", 0.413, 0.1505, 0.0193], ["O", 0.13, 0.6531, 0.4278], ["O", 0.8399, 0.3808, 0.4999], ["O", 0.3094, 0.0976, 0.2866], ["Si", 0.5957, 0.6896, 0.0329], ["Si", 0.333, 0.0372, 0.1739], ["O", 0.3754, 0.1982, 0.7216], ["O", 0.2966, 0.8407, 0.3937], ["Ca", 0.6536, 0.4207, 0.7103], ["O", 0.758, 0.2362, 0.6439], ["O", 0.0364, 0.9106, 0.0755], ["O", 0.5737, 0.2804, 0.8184], ["O", 0.2055, 0.7102, 0.2244], ["O", 0.3214, 0.3456, 0.374], ["O", 0.7113, 0.4931, 0.3496], ["Ca", 0.5092, 0.7241, 0.7705], ["O", 0.6037, 0.7572, 0.1544], ["Si", 0.2148, 0.7373, 0.8266], ["Ca", 0.958, 0.746, 0.366], ["Ca", 0.0761, 0.0883, 0.9879], ["O", 0.8027, 0.7075, 0.2498], ["O", 0.5806, 0.0323, 0.4958], ["Si", 0.1547, 0.5083, 0.7159], ["O", 0.8987, 0.6282, 0.8639], ["O", 0.7775, 0.4657, 0.9614], ["Ca", 0.0326, 0.7282, 0.9945], ["O", 0.7531, 0.003, 0.1064], ["Si", 0.8673, 0.3178, 0.6272], ["Ca", 0.2059, 0.2623, 0.2422], ["O", 0.6495, 0.3872, 0.1743], ["O", 0.5532, 0.0772, 0.7132], ["O", 0.8689, 0.4083, 0.726], ["O", 0.0927, 0.8099, 0.8174], ["Si", 0.0563, 0.1867, 0.5052], ["O", 0.129, 0.0288, 0.8207], ["Si", 0.4932, 0.1781, 0.7835], ["O", 0.2133, 0.6777, 0.949], ["Ca", 0.0259, 0.4541, 0.443], ["O", 0.529, 0.5707, 0.0352], ["Ca", 0.9333, 0.2315, 0.217], ["Si", 0.9243, 0.9639, 0.556], ["O", 0.954, 0.9548, 0.6947], ["O", 0.5492, 0.7843, 0.9437], ["O", 0.4112, 0.6431, 0.6131], ["O", 0.7025, 0.5418, 0.5639], ["Si", 0.0357, 0.9669, 0.1969], ["Ca", 0.7102, 0.1693, 0.4665], ["O", 0.4189, 0.5385, 0.8121], ["O", 0.2683, 0.46, 0.6554], ["O", 0.0687, 0.3464, 0.1179], ["O", 0.904, 0.1593, 0.0189], ["O", 0.0431, 0.258, 0.3867], ["Ca", 0.6019, 0.3794, 0.9878], ["Si", 0.3955, 0.5192, 0.6804], ["O", 0.1905, 0.6467, 0.7236], ["O", 0.2831, 0.1095, 0.0559], ["O", 0.4641, 0.057, 0.1224], ["O", 0.4532, 0.0966, 0.9023], ["O", 0.2982, 0.9049, 0.1707], ["O", 0.0123, 0.0519, 0.4913], ["O", 0.5, 0.4769, 0.3142], ["Si", 0.6138, 0.4057, 0.3004], ["O", 0.774, 0.1211, 0.2878], ["O", 0.0749, 0.0985, 0.1883], ["Ca", 0.8986, 0.603, 0.669], ["Si", 0.2353, 0.8357, 0.2737], ["Ca", 0.7934, 0.5355, 0.1572], ["O", 0.0531, 0.5041, 0.6246], ["O", 0.9222, 0.4254, 0.2506], ["O", 0.7373, 0.0378, 0.9012], ["O", 0.1125, 0.8941, 0.2912], ["O", 0.4778, 0.437, 0.6148], ["O", 0.5816, 0.871, 0.6516], ["Ca", 0.6015, 0.1924, 0.1993], ["Si", 0.7884, 0.9962, 0.2396], ["Ca", 0.3347, 0.3014, 0.5629], ["Si", 0.6837, 0.7619, 0.2695], ["O", 0.6019, 0.286, 0.3653], ["O", 0.731, 0.671, 0.006], ["O", 0.3209, 0.8142, 0.7891], ["Si", 0.771, 0.5922, 0.9002], ["O", 0.1238, 0.5033, 0.2725], ["O", 0.1333, 0.4545, 0.838], ["O", 0.6224, 0.7244, 0.3832], ["O", 0.9922, 0.5593, 0.0856], ["O", 0.9797, 0.2461, 0.6012], ["O", 0.6844, 0.2, 0.0378], ["O", 0.8035, 0.0203, 0.5489], ["Ca", 0.2648, 0.7593, 0.5706], ["Ca", 0.5253, 0.589, 0.4743], ["Ca", 0.751, 0.0607, 0.7236], ["Si", 0.197, 0.6112, 0.3236], ["O", 0.8907, 0.5896, 0.4605], ["O", 0.1612, 0.9162, 0.6319], ["O", 0.6821, 0.5977, 0.7955], ["O", 0.7052, 0.9017, 0.2964], ["O", 0.3198, 0.4385, 0.1685], ["O", 0.9056, 0.8377, 0.511], ["O", 0.1864, 0.1786, 0.5417], ["Ca", 0.966, 0.434, 0.9153], ["Ca", 0.6899, 0.868, 0.4953], ["O", 0.385, 0.9742, 0.5911], ["O", 0.3224, 0.5683, 0.356], ["Ca", 0.5903, 0.9533, 0.9964], ["Si", 0.3639, 0.4503, 0.2953], ["Si", 0.7774, 0.1114, 0.008], ["Si", 0.0294, 0.4608, 0.1748], ["Si", 0.0832, 0.9294, 0.7395], ["Si", 0.5186, 0.9861, 0.6064], ["O", 0.4499, 0.274, 0.0476], ["O", 0.9146, 0.9504, 0.2585]]}, "run_times": ["r²SCAN and HSE06 on the channel's crystal in our DFT code (8 atoms): 8 s on 16 vCPUs (Intel Xeon).", "melt, quench and vibrations of the glass with PET-MAD, 6 runs (115 atoms): 2,171 to 2,565 s each on 4 vCPUs (AMD EPYC).", "r²SCAN relaxation of the glass in our DFT code, 6 runs (115 atoms): 167 to 772 s each on 16 vCPUs (AMD EPYC, Intel Xeon).", "levels of the glass in our DFT code, once with HSE06 and twice with dielectric-dependent PBE0, 6 runs (115 atoms): 275 to 864 s each on 16 vCPUs (AMD EPYC, Intel Xeon).", "melt and quench of the insulator on the channel with PET-MAD, 10 runs (285 atoms): 817 to 3,492 s each on 16 vCPUs (AMD EPYC, Intel Xeon).", "r²SCAN relaxation of the stack in our DFT code, 10 runs (381 atoms): 195 to 561 s each on 16 vCPUs (AMD EPYC, Intel Xeon)."]}